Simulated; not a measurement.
{"formula": "BiInTe2", "space_group": "R3m", "property": "point defect", "of": {"defect": "Te on Bi's site"}, "method": {"name": "r²SCAN+rVV10 supercell at one k-point, searched from several starting structures in PBEsol, corrected for its size, and set against HSE06's band edges", "program": "VASP 6.6.1, with our DFT code for the band edges and the permittivity, and pydefect 0.10.1 for the correction", "known_error": "This sort of defect wasn't checked systematically, but donors' levels deeper than 0.1 eV were 0.4 eV from measured ones on average, and anion vacancies' 0.6 eV; formation energies were 0.5 eV off for Schottky and Frenkel pairs, nearly all in halides, and a like calculation of neutral oxygen vacancies was 0.8 eV off; those tests had no host whose gap r²SCAN closes."}, "notes": ["Charges from +1 to −1 were calculated, in a supercell of 48 atoms whose images lie 12.3 Å apart. There, at one mean-value k-point, away from Γ, VASP relaxed eleven defect structures with PBEsol, and then, with r²SCAN+rVV10, the best at each charge that the defect held. A relaxation stops, often at its first step in the second functional, once it is predicted to gain under 4 meV more in the first or 8 meV in the second, and that gain is counted. One that runs out of steps may have up to 50 meV left. The size correction (after Kumagai and Oba) uses a static permittivity of 74 to 154 by axis, from our DFT code's perturbation theory with r²SCAN. That functional gives this crystal next to no gap, so the permittivity is a rough one, from a coarse k-mesh that avoids the points of high symmetry."], "caution": "Some of these results are doubtful; see the notes after them.", "values": {"stable_charges": null, "transition_levels": null, "formation_energy_with_fermi_level_at_valence_band_top_eV": null, "formation_energy_with_fermi_level_in_mid_gap_eV": null}, "structure": {"cell": {"a": 4.412, "c": 24.324}, "sites": [["Bi", "3a", 0, 0, 0], ["In", "3a", 0, 0, 0.1724], ["Te", "3a", 0, 0, 0.4075], ["Te", "3a", 0, 0, 0.5879]], "relaxed_in": "r²SCAN+rVV10", "starting_structure": "a calculated one from the Alexandria database"}, "ground_state": {"method": "r²SCAN+rVV10", "program": "our DFT code", "energy_above_hull_meV_per_atom": 90, "magnetic_order": "none"}, "notes_on_the_results": {"notes": ["The band edges are HSE06's, by our DFT code, 0.1 eV apart. Aligned by the mean electrostatic potential, HSE06's valence-band top lies 0.08 eV below r²SCAN+rVV10's, and its conduction-band bottom 0.10 eV above r²SCAN+rVV10's, whose bands overlap by 0.03 eV with the supercell's settings. Since its bands meet or nearly do, r²SCAN+rVV10's edges needn't be the same states as HSE06's, so whatever rests on them is rough. Spin–orbit coupling is left out, and may narrow that gap by up to about 1 eV. Unless it is said below, a deep level stays put while those edges move, so its depth changes by that edge's shift.", "The defect's levels aren't settled, since the perfect crystal itself gains by the distortion that the defect sets off.", "What follows is what came out all the same, and none of it is settled. Started from the distortion around one of the defect's states, the perfect supercell falls by 0.13 eV in PBEsol, and each state's energy may hold a gain of that kind. As the Fermi level rises through the gap, the defect's charge goes from 0 to −1. (0/−1) is shallow: no deeper state of its hole was found, and a hydrogen-like model with a calculated band mass of 0.11 free-electron masses binds it by under 0.01 eV.", "At a charge of −1, it has 4 Te at 3.00 to 3.14 Å, where Bi had 6 Te at 3.12 to 3.19 Å (of which 2 Te are now 3.87 Å away), and lies 0.3 Å off the site, and one Te atom has moved 0.9 Å away from the defect's site.", "At a charge of +1 it can rearrange, but the best such structure that was found misses being stable by 0.46 eV where it comes nearest: it has 6 Te at 3.04 to 3.20 Å, where Bi had 6 Te at 3.12 to 3.19 Å.", "Formation energy, not settled: 1.14 eV with the Fermi level in mid-gap (1.22 eV at the valence-band top and 1.07 eV at the conduction-band bottom), under the conditions of growth that favour the defect most, with chemical potentials, counted from the elements at 0 K, of −0.42 eV for Te and −0.04 eV for Bi, in equilibrium with solid Bi₂Te₃ from the Materials Project, solid InTe (structure by analogy) and solid BiInTe from OQMD. These energies put the crystal 90 meV per atom above its competing phases of other formulas, so it is taken as level with them, which narrows the chemical potentials' range or fixes them.", "At a charge of −1 at least one starting structure didn't settle, or rearranged the whole cell, and is left out.", "These further numbers aren't settled. A state at a charge of 0 isn't counted, since some of the charge is in a band. If it is counted, then by r²SCAN+rVV10's own states, at +1, 0 and −1, (0/−1) lies 0.31 eV inside the valence band. A carrier in a wide orbital is counted from its band edge there, and moves with it from r²SCAN to HSE06. The energy of so spread a hole depends on the cell. At its one k-point, the perfect crystal's highest filled level lies 0.43 eV below the valence-band top.", "With so narrow a gap in r²SCAN the bands are far from parabolic, so the band mass is rough, and so is a shallow level's depth. Only the nearest neighbours are listed, so longer bonds may be left out.", "The remaining notes are on the crystal's structure and ground state.", "Another structure of this formula, one built by analogy with a form of TlBiTe₂, in space group R-3m, lies 45 meV per atom below the crystal.", "The ground state's bands, in r²SCAN+rVV10, touch or overlap only slightly, and that functional can close a real gap."]}, "run_times": {"this_property": ["Our DFT code, r²SCAN single point, 2 runs (4 atoms): 5 s (75 k-points) and 28 s (1,728 k-points) on 4 vCPUs (AMD EPYC).", "Our DFT code, r²SCAN single point with band energies, 3 runs (4 atoms): from 10 s (392 k-points, bands at 11 k-points) to 20 s (392 k-points, bands at 181 k-points) on 4 vCPUs, summing to 42 s.", "Our DFT code, r²SCAN single point with band energies (4 atoms, 392 k-points, bands at 612 k-points): 17 s on 16 vCPUs (AMD EPYC).", "Our DFT code, HSE06 single point with band energies, 3 runs (4 atoms, 108 k-points): from 23 s (bands at 3 k-points) to 55 s (bands at 6 k-points) on 16 vCPUs (Intel Xeon), summing to 1.9 min.", "Our DFT code, r²SCAN DFPT permittivity and Born charges with their ground state (4 atoms, 64 k-points): 2.5 min on 4 vCPUs (Intel Xeon).", "Our DFT code, r²SCAN DFPT Γ-point phonons with their ground state (4 atoms, 64 k-points): 5.5 min on 4 vCPUs (Intel Xeon).", "pydefect, finite-size charge corrections, 10 runs: 2 s each on 4 vCPUs (Intel Xeon), summing to 20 s.", "Its runs, timed or not, include those on the perfect crystal, and any on an element, but not those behind its hull of competing phases."]}}